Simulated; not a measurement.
{"formula": "KAs4O6(N3)", "space_group": "P6/mmm", "property": "effective masses", "method": {"name": "r²SCAN without spin–orbit coupling or phonons, as the bare bands' conductivity masses, averaged over each edge's carriers at 300 K", "program": "The DFT code and BoltzTraP2 26.3.1", "known_error": "In our tests against HSE06 with spin–orbit coupling, r²SCAN's mean masses were 8% off for the electrons of 12 semiconductors and 13% off for the holes of nine, which were mostly too light."}, "notes": ["A carrier's mass is the harmonic mean over directions.", "The distance to the next band is the least at one k-point, among the states within 0.1 eV of the edge.", "The remaining notes are on the crystal's structure and ground state.", "r²SCAN makes azides too stable beside N₂. So an azide can seem stable though the real one would release energy by giving off N₂.", "The gap in r²SCAN is typically 20 to 30% too narrow, by our tests."], "structure": {"cell": {"a": 5.237, "c": 9.551}, "sites": [["K", "1a", 0, 0, 0], ["As", "4h", "1/3", "2/3", 0.2714], ["O", "6i", 0.5, 0, 0.1698], ["N", "1b", 0, 0, 0.5], ["N", "2e", 0, 0, 0.3767]], "relaxed_in": "r²SCAN", "starting_structure": "a measured one from the Crystallography Open Database"}, "values": {"electron_mass_mₑ": 0.44, "electron_masses_by_direction_mₑ": {"in the ab plane": 0.35, "along c": 0.94}, "electron_density_of_states_mass_mₑ": 0.47, "effective_density_of_conduction_states_at_300_K_per_cm3": 8.1e+18, "conduction_bottom_at": "Γ", "distance_to_the_next_conduction_band_eV": 0.41, "hole_mass_mₑ": 2.6, "hole_masses_by_direction_mₑ": {"in the ab plane": 1.9, "along c": 9.2}, "hole_density_of_states_mass_mₑ": 5.3, "effective_density_of_valence_states_at_300_K_per_cm3": 3.1e+20, "valence_top_at": "M", "distance_to_the_next_valence_band_eV": 0.41}, "ground_state": {"method": "r²SCAN", "program": "dft", "energy_above_hull_meV_per_atom": 99, "magnetic_order": "none"}, "run_times": {"this_property": ["r²SCAN single point with band energies, 2 runs (14 atoms, 75 k-points): 10 s (bands at 30 k-points) and 19 s (bands at 36 k-points) on 4 vCPUs (AMD EPYC).", "r²SCAN single point with band energies, 3 runs (14 atoms, 75 k-points): from 9 s to 16 s (both of those: bands at 320 k-points) on 16 vCPUs, summing to 37 s.", "BoltzTraP2, band interpolation and Boltzmann transport (14 atoms, 5 bands, 167 irreducible k-points): 5 s on 4 vCPUs (AMD EPYC).", "Together these used 12 vCPU-minutes."]}}